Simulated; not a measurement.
{"formula": "RhGa", "space_group": "Pm-3m", "property": "relaxed structure and ground state", "method": {"name": "optB88-vdW", "program": "VASP 6.6.1", "in_general": "The crystal is relaxed with density functional theory in VASP, a plane-wave PAW code, using optB88-vdW, a nonlocal van der Waals functional, with spin. DFT starts from a learned potential's guess (PET-MAD or PET-OMat) where that lies near the starting structure, and from the starting structure too where the guess goes far. A few collinear magnetic orders are tried wherever a moment survives, and the relaxation keeps the starting symmetry unless such an order lowers it. All this is at 0 K, for perfectly ordered crystals, without zero-point energy, spin–orbit coupling or a Hubbard U. VASP gives the energies, forces and stresses, and our own optimiser moves the atoms and the cell, with the stress corrected for the finite cutoff."}, "structure": {"cell": {"a": 3.039}, "sites": [["Rh", "1a", 0, 0, 0], ["Ga", "1b", 0.5, 0.5, 0.5]], "relaxed_in": "optB88-vdW", "starting_structure": "a measured one from the Crystallography Open Database", "before_relaxation": {"space_group": "Pm-3m", "cell": {"a": 3.003}, "sites": [["Rh", "1a", 0, 0, 0], ["Ga", "1b", 0.5, 0.5, 0.5]]}}, "values": {"volume_Å3_per_atom": 14.03, "density_g_per_cm3": 10.21, "formation_energy_eV_per_atom": -0.605, "band_gap_eV": 0.0, "magnetic_order": "none"}, "measured": ["Measured at an unlisted temperature: a = 3.003 Å (Schulz et al., Journal of Phase Equilibria, 1991; COD 1540930). The relaxed volume is 3.6% larger."], "notes_on_the_results": {"notes": ["Relaxed RhGa: space group Pm-3m, 2 atoms in the primitive cell, 14.03 Å³ per atom, 10.21 g/cm³", "Neighbours: Rh has 8 Ga at 2.63 Å and 6 Rh at 3.04 Å. Ga has 8 Rh at 2.63 Å and 6 Ga at 3.04 Å.", "Formation energy: −0.605 eV per atom, from fcc Rh (space group Fm-3m) and α-Ga (space group Cmce).", "Magnetism: no moments. No lower state came from starting with parallel spins.", "Band gap (optB88-vdW): none, so it is a metal. The density of states at the Fermi level, averaged over about 0.1 eV, is 0.34 per eV per atom."]}, "run_times": {"this_calculation": ["VASP, optB88-vdW single point, 3 runs (2 atoms, light settings): from 16 s (256 k-points, spin-polarised) to 21 s (1,372 k-points) on 16 vCPUs (AMD EPYC), summing to 53 s.", "The learned potential PET-OMat, finite-difference Hessian to precondition DFT's relaxation, 2 runs (2 atoms): 7 to 11 s each on 4 vCPUs (Intel Xeon).", "VASP, optB88-vdW relaxation, 2 runs (2 atoms, 3 steps): 33 s (13×13×13 k-mesh) and 58 s (4,000 k-points) on 16 vCPUs.", "VASP, optB88-vdW single point with band energies (2 atoms, 1,458 k-points, bands at 140 k-points): 17 s on 16 vCPUs (AMD EPYC).", "Together these used 44 vCPU-minutes."]}}